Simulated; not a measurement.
{"formula": "LiMn(CO3)2", "space_group": "P-1", "property": "magnetic ground state among collinear orders", "method": {"name": "r²SCAN+U (U = 1.7 eV on Mn)", "program": "dft", "known_error": "On oxides and halides with a U in our tests, it told rightly whether a magnet has a net moment or is an antiferromagnet in 158 of 184, missed measured ordered moments by 0.3 μB on average, and gave an order to 10 of 11 that really have none. Its competing phases and elements may have used any of our builds. Put on one zero, their energies agreed within 0.13 meV per atom in nine of ten, but about one magnetic run in fifty ended in another state."}, "notes": ["The moments are spins alone, and a site's is that within a sphere whose radius is about 0.4 of its atom's shortest bond.", "A label such as O2 counts that element's sites, in the structure's order.", "In our tests on oxides, the gap in r²SCAN with a U missed measured ones by 0.5 eV on average, and was about as often too wide as too narrow."], "caution": "Some of these results are doubtful; see the notes after them.", "structure": {"cell": {"a": 4.531, "b": 4.646, "c": 5.608, "alpha": 68.12, "beta": 66.43, "gamma": 61.99}, "sites": [["Li", "1a", 0, 0, 0], ["Mn", "1h", 0.5, 0.5, 0.5], ["C", "2i", 0.2308, 0.2534, 0.2639], ["O", "2i", 0.0505, 0.4784, 0.7294], ["O", "2i", 0.2426, 0.9847, 0.2483], ["O", "2i", 0.4931, 0.73, 0.7327]], "relaxed_in": "r²SCAN+U (U = 1.7 eV on Mn)", "starting_structure": "a calculated one from the Materials Project"}, "values": {"magnetic_order": "antiferromagnetic", "kind_of_order_is_decided_in_this_method": true, "net_moment_μB_per_formula_unit": 0.0, "site_moments_μB": {"Mn": [3.44, -3.44], "O2": [0.03, -0.03]}, "list_of_orders": [{"order": "the ground state's order (spins opposed in none of the Mn–Mn pairs at 4.53 Å, all at 4.65 Å and all at 5.61 Å)", "energy_meV_per_magnetic_atom": -6.9}, {"order": "spins opposed in none of the Mn–Mn pairs at 4.53 Å, all at 4.65 Å and none at 5.61 Å", "energy_meV_per_magnetic_atom": -6.8}, {"order": "spins opposed in all of the Mn–Mn pairs at 4.53 Å, none at 4.65 Å and none at 5.61 Å", "energy_meV_per_magnetic_atom": -1.2}, {"order": "spins opposed in all of the Mn–Mn pairs at 4.53 Å, none at 4.65 Å and all at 5.61 Å", "energy_meV_per_magnetic_atom": -1.2}, {"order": "parallel spins", "energy_meV_per_magnetic_atom": 0}]}, "ground_state": {"method": "r²SCAN+U", "program": "dft", "energy_above_hull_meV_per_atom": 0}, "notes_on_the_results": {"notes": ["By their coarse meshes of k-points, the list's energies can be several meV off.", "Spins are parallel out to 4.53 Å, and opposed in all of the Mn–Mn pairs at 4.65 Å and in all at 4.73 Å. The spins form alternating (011) layers, 3.5 Å apart.", "This is the lowest state found from eight collinear starts. The list's distances and energies, per Mn, are from rougher runs with fewer k-points, on the structure relaxed from parallel spins. With the full k-points, and relaxed only where that promised a gain, this state lies 6.9 meV per Mn below parallel spins. Relaxing this order promised next to no gain, so its structure is the one to which the parallel start relaxed. The list leaves out further states, from +0.1 up.", "The electrons with a U may settle in several states, and this is the lowest that a search found in this cell."]}}